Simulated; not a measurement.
{"material": "amorphous SiO₂/largely crystalline HfO₂ with an oxide layer of 75% Zr and 25% La", "family": "dipole layers between amorphous silica and largely crystalline hafnia", "design": {"dopant": "La", "codopant": "Zr", "share": 75}, "added_cations_1e14_per_cm2": {"La": 1.81, "Zr": 5.44}, "method": "Learned potentials made this structure. NEP89 quenched the two films, and PET-MAD relaxed them, and then, with every mass set to 25 u, melted the middle of the stack at 5000 K, held it at 3200 K for 4.5 ps, cooled it to 1400 K in 9 ps and then to 100 K, and relaxed it. r²SCAN at 500 eV (PAW, Γ point, dipole correction) then relaxed it for up to 12 steps, towards 0.12 eV/Å. Atoms tagged 0 stayed where the potentials put them, and those tagged 2 moved as one body. The undoped stacks' and crystalline oxides' values were calculated beforehand in the DFT code, with the same PAW files. A threshold shift is the vacuum step of a blank, which is the same stack with a layer of HfO₂, less this stack's.", "check_against_measurements": "This method missed its check: for six elements, differences between mean shifts were 0.32 V off, where 0.25 was allowed and predicting no change gives 0.44. That supports a large change's direction, and not its size. The other quantities are unchecked. No measured shift was compared for Zr.", "limits": "There is no silicon channel, gate metal or fixed charge, and the layer was put at the interface by hand. The potentials have no explicit long-range electrostatics. PET-MAD's energies favour large dipoles more than r²SCAN's do, so it probably exaggerates differences between layers. The slab's free faces can set its gap. The melt's height is fixed by an assumed volume for each oxide, which the added thickness mostly repeats.", "note": "This is one small glass. Its step scatters from glass to glass by 0.6 to 1.2 V, depending on the layer, so only the mean of many is a prediction. A state's shares are as the DFT code divides it among the atoms, and another division would give other shares.", "zero_of_the_shifts": "The blank only adds HfO₂ to HfO₂, which should shift nothing, yet its vacuum step lies 0.26 ± 0.05 V from that of the stack with no layer, for an unknown cause. So the zero of these shifts is unsure by about that much, and those from the blank were mostly more negative than the measured ones. This layer's mean shift is negative from the blank and positive from the stack with no layer, so the calculation doesn't show which way it moves a threshold.", "threshold_shift_of_all_cells_V": {"mean": -0.254, "standard_error": 0.067, "cells": 128, "mean_from_the_stack_with_no_layer": 0.01}, "r2SCAN": {"vacuum_step_hafnia_less_silica_eV": -1.112, "slab_gap_eV": 4.038, "highest_filled_state_shares": {"O": 0.92, "Si": 0.0, "Hf": 0.02, "Zr": 0.01, "La": 0.04}, "lowest_empty_state_shares": {"O": 0.38, "Si": 0.01, "Hf": 0.1, "Zr": 0.5, "La": 0.01}, "threshold_shift_V": -0.891, "largest_force_left_eV_per_angstrom": 0.079, "dopants": {"La": {"effective_coordination_number": 4.89, "oxygen_bond_angstrom": 2.419, "share_of_its_oxygens_on_Si": 0.18, "share_of_its_oxygens_on_Hf": 0.55}, "Zr": {"effective_coordination_number": 5.52, "oxygen_bond_angstrom": 2.089, "share_of_its_oxygens_on_Si": 0.36, "share_of_its_oxygens_on_Hf": 0.52}}, "Si_O_Si_bridges": 43, "oxygens_on_one_Si": 10, "O_O_bonds": 0}, "structure_from_the_learned_potentials": {"cell_angstrom": [10.5, 10.5, 30.0], "elements": "O O Si O Si Si Si O O O O Si O O O O O O O Si O Si O Si O Si Si O O Si O Si O O O O O Si O O Si O Si Si O O Si O O O O Si Si O O O Si O Si O O O O O O O O Si O Si Si O Hf O O Hf O Hf O O Hf O Hf O O O O O Hf Hf O O Hf O O O O Hf O O Hf O O O O O O O Hf Hf O O O O Hf O Hf O Hf Hf O O Hf Hf Hf O O Hf O O Hf O Hf O O O O Hf O Hf O O O O O O Zr O O O La O Zr O O O La Zr O Zr O O O O Zr Zr O", "tags": "01110001101101101001010101101101101111000100010111111011000110001001110122111111122221211221121121211211112212212122222112221121222221112211212111111111111111111111111", "positions_angstrom": [[1.367, 3.552, 9.306], [0.975, 4.855, 11.774], [6.897, 4.891, 9.803], [7.508, 2.999, 13.205], [2.68, 0.043, 7.511], [1.785, 3.06, 7.81], [7.221, 2.867, 6.195], [4.554, 9.08, 13.447], [8.849, 9.726, 11.176], [1.906, 1.447, 7.743], [6.238, 9.865, 11.76], [3.816, 7.953, 12.551], [5.672, 4.278, 8.898], [0.66, 9.048, 14.78], [4.376, 6.414, 12.627], [3.459, 10.0, 8.857], [3.947, 3.348, 14.365], [0.466, 3.497, 6.885], [2.461, 7.602, 8.837], [10.315, 1.213, 12.964], [6.526, 1.433, 5.794], [0.83, 8.06, 13.504], [8.234, 2.994, 7.547], [7.428, 10.323, 10.769], [9.153, 5.465, 6.817], [4.645, 5.308, 11.452], [8.088, 2.662, 11.696], [6.089, 9.77, 7.028], [7.408, 1.418, 10.937], [5.45, 10.404, 13.091], [8.081, 5.749, 9.136], [10.43, 9.504, 11.106], [4.992, 3.866, 12.112], [5.876, 3.805, 6.408], [9.132, 0.551, 13.865], [0.125, 8.223, 12.07], [5.979, 5.859, 10.739], [2.038, 4.034, 10.799], [10.291, 7.312, 8.13], [7.688, 7.738, 7.606], [4.943, 3.433, 7.719], [10.192, 0.814, 19.146], [8.811, 6.591, 7.938], [9.366, 3.856, 6.665], [3.839, 0.305, 6.364], [3.773, 8.381, 10.993], [5.399, 0.698, 6.76], [3.29, 5.08, 10.547], [9.122, 4.984, 12.922], [6.724, 5.323, 14.26], [2.369, 7.918, 13.19], [0.215, 5.111, 13.178], [7.972, 4.397, 13.929], [5.242, 8.067, 8.818], [7.731, 3.861, 10.7], [0.878, 1.826, 13.985], [3.756, 8.474, 9.389], [8.5, 3.417, 5.276], [6.584, 8.789, 8.195], [4.53, 1.238, 12.78], [0.237, 6.604, 13.952], [1.533, 9.385, 7.215], [3.312, 3.668, 7.508], [7.314, 9.8, 9.244], [6.34, 0.18, 14.384], [0.505, 9.265, 9.608], [5.182, 1.82, 7.95], [0.448, 8.573, 16.362], [9.664, 2.349, 11.949], [3.983, 2.772, 12.814], [1.046, 8.33, 8.394], [2.658, 2.872, 11.799], [8.429, 9.571, 23.19], [4.931, 0.507, 24.717], [4.955, 1.471, 20.832], [1.57, 10.496, 19.213], [1.284, 9.266, 20.842], [5.021, 5.149, 19.134], [8.343, 9.3, 21.094], [4.979, 6.652, 20.707], [10.132, 2.438, 20.558], [10.176, 5.439, 22.908], [1.424, 4.32, 23.194], [3.179, 0.183, 22.906], [3.177, 5.431, 22.899], [8.067, 9.955, 17.06], [10.179, 0.188, 22.898], [6.717, 1.124, 19.049], [0.733, 2.699, 15.742], [6.679, 6.907, 24.291], [1.427, 0.505, 24.718], [1.048, 9.668, 17.357], [5.004, 10.454, 19.319], [1.424, 2.948, 24.668], [4.806, 10.403, 17.283], [6.057, 7.561, 16.467], [4.924, 2.949, 24.672], [3.216, 2.58, 20.582], [3.176, 2.905, 22.712], [3.327, 3.842, 18.983], [6.71, 2.544, 20.606], [8.426, 5.759, 24.724], [5.053, 4.624, 17.013], [1.38, 4.016, 20.803], [9.392, 8.563, 18.956], [9.478, 1.948, 16.445], [10.177, 8.162, 22.711], [6.678, 8.16, 22.708], [6.701, 7.813, 20.679], [10.178, 6.909, 24.296], [4.928, 5.758, 24.713], [3.344, 6.409, 18.785], [10.179, 2.912, 22.71], [8.403, 3.965, 21.129], [3.179, 6.904, 24.287], [3.178, 8.157, 22.703], [10.18, 1.656, 24.292], [6.68, 0.188, 22.9], [6.679, 1.654, 24.296], [1.661, 5.227, 19.164], [8.42, 1.415, 20.87], [8.429, 0.506, 24.718], [1.428, 9.571, 23.189], [3.178, 1.654, 24.296], [10.215, 7.747, 20.587], [1.314, 7.195, 16.615], [8.428, 8.201, 24.664], [3.299, 7.776, 20.571], [4.927, 8.199, 24.661], [8.43, 2.947, 24.666], [4.928, 4.316, 23.193], [6.679, 5.435, 22.902], [8.428, 4.323, 23.196], [8.453, 6.716, 21.012], [6.852, 2.275, 16.246], [6.806, 3.845, 18.947], [1.43, 8.199, 24.662], [4.929, 9.57, 23.19], [4.979, 9.22, 21.054], [8.397, 10.381, 19.326], [1.43, 5.758, 24.72], [9.449, 3.418, 18.888], [6.673, 2.909, 22.715], [10.3, 6.081, 19.262], [0.793, 4.425, 14.545], [3.281, 9.096, 19.068], [8.196, 3.41, 17.169], [6.64, 9.014, 19.039], [0.873, 4.484, 17.226], [2.205, 1.879, 16.561], [3.835, 8.277, 16.722], [9.468, 7.817, 16.282], [7.652, 7.858, 17.421], [5.011, 4.027, 20.936], [1.477, 1.491, 20.747], [0.613, 0.225, 11.919], [4.356, 2.124, 16.814], [4.883, 5.176, 15.106], [3.268, 1.162, 19.032], [7.927, 0.687, 15.495], [6.824, 6.465, 19.018], [8.838, 4.204, 15.312], [1.607, 6.719, 20.695], [3.694, 6.592, 15.255], [10.349, 5.798, 16.148], [8.475, 5.259, 19.549], [8.571, 5.549, 17.354]]}, "structure_after_r2SCAN": {"cell_angstrom": [10.5, 10.5, 30.0], "elements": "O O Si O Si Si Si O O O O Si O O O O O O O Si O Si O Si O Si Si O O Si O Si O O O O O Si O O Si O Si Si O O Si O O O O Si Si O O O Si O Si O O O O O O O O Si O Si Si O Hf O O Hf O Hf O O Hf O Hf O O O O O Hf Hf O O Hf O O O O Hf O O Hf O O O O O O O Hf Hf O O O O Hf O Hf O Hf Hf O O Hf Hf Hf O O Hf O O Hf O Hf O O O O Hf O Hf O O O O O O Zr O O O La O Zr O O O La Zr O Zr O O O O Zr Zr O", "tags": "01110001101101101001010101101101101111000100010111111011000110001001110122111111122221211221121121211211112212212122222112221121222221112211212111111111111111111111111", "positions_angstrom": [[1.367, 3.552, 9.306], [0.976, 4.797, 11.692], [6.919, 4.854, 9.787], [7.446, 2.811, 13.088], [2.68, 0.043, 7.511], [1.785, 3.06, 7.81], [7.221, 2.867, 6.195], [4.307, 8.991, 13.418], [8.786, 9.742, 11.173], [1.906, 1.447, 7.743], [6.123, 9.673, 11.708], [3.705, 7.802, 12.488], [5.672, 4.278, 8.898], [0.612, 8.828, 14.6], [4.408, 6.331, 12.603], [3.459, 10.0, 8.857], [4.01, 3.286, 14.262], [0.466, 3.497, 6.885], [2.461, 7.602, 8.837], [10.216, 1.046, 12.844], [6.526, 1.433, 5.794], [0.689, 7.838, 13.321], [8.234, 2.994, 7.547], [7.324, 10.24, 10.782], [9.153, 5.465, 6.817], [4.688, 5.226, 11.421], [8.002, 2.515, 11.571], [6.089, 9.77, 7.028], [7.162, 1.324, 10.908], [5.29, 10.256, 12.994], [8.081, 5.749, 9.136], [10.342, 9.402, 11.068], [5.03, 3.747, 11.976], [5.876, 3.805, 6.408], [9.052, 0.342, 13.73], [-0.072, 8.039, 11.925], [6.036, 5.81, 10.759], [2.072, 4.005, 10.766], [10.291, 7.312, 8.13], [7.688, 7.738, 7.606], [4.943, 3.433, 7.719], [10.018, 0.525, 18.88], [8.811, 6.591, 7.938], [9.366, 3.856, 6.665], [3.839, 0.305, 6.364], [3.771, 8.327, 10.972], [5.399, 0.698, 6.76], [3.32, 5.056, 10.523], [9.096, 4.724, 12.737], [6.717, 5.2, 14.028], [2.202, 7.606, 12.927], [0.162, 4.932, 13.067], [7.924, 4.219, 13.756], [5.242, 8.067, 8.818], [7.74, 3.739, 10.578], [0.727, 1.768, 13.826], [3.756, 8.474, 9.389], [8.5, 3.417, 5.276], [6.584, 8.789, 8.195], [4.454, 1.128, 12.68], [0.066, 6.422, 13.819], [1.533, 9.385, 7.215], [3.312, 3.668, 7.508], [7.314, 9.8, 9.244], [6.21, -0.035, 14.264], [0.505, 9.265, 9.608], [5.182, 1.82, 7.95], [0.241, 8.365, 16.156], [9.555, 2.086, 11.743], [4.006, 2.704, 12.732], [1.046, 8.33, 8.394], [2.67, 2.83, 11.742], [8.263, 9.247, 22.884], [4.765, 0.182, 24.411], [4.798, 1.178, 20.53], [1.42, 10.249, 18.955], [1.126, 8.971, 20.536], [4.853, 4.9, 18.907], [8.168, 9.001, 20.776], [4.814, 6.376, 20.458], [9.953, 2.146, 20.27], [10.01, 5.115, 22.602], [1.258, 3.996, 22.888], [3.013, -0.141, 22.599], [3.011, 5.106, 22.593], [7.901, 9.659, 16.809], [10.013, -0.136, 22.591], [6.563, 0.852, 18.743], [0.566, 2.522, 15.625], [6.513, 6.582, 23.984], [1.261, 0.181, 24.412], [0.847, 9.486, 17.11], [4.837, 10.2, 19.001], [1.258, 2.623, 24.362], [4.647, 10.21, 16.963], [5.848, 7.111, 16.119], [4.758, 2.624, 24.366], [3.06, 2.3, 20.284], [3.01, 2.58, 22.406], [3.176, 3.583, 18.702], [6.55, 2.246, 20.316], [8.26, 5.434, 24.418], [4.983, 4.421, 16.836], [1.226, 3.724, 20.531], [9.175, 8.225, 18.64], [9.304, 1.72, 16.27], [10.011, 7.838, 22.405], [6.512, 7.836, 22.401], [6.525, 7.547, 20.374], [10.012, 6.585, 23.99], [4.762, 5.433, 24.407], [3.185, 6.147, 18.548], [10.013, 2.588, 22.404], [8.247, 3.659, 20.838], [3.013, 6.579, 23.98], [3.012, 7.832, 22.397], [10.013, 1.331, 23.986], [6.514, -0.137, 22.594], [6.513, 1.329, 23.989], [1.517, 4.96, 18.921], [8.248, 1.115, 20.574], [8.263, 0.181, 24.412], [1.262, 9.246, 22.883], [3.012, 1.329, 23.99], [10.04, 7.456, 20.29], [1.104, 7.007, 16.498], [8.261, 7.876, 24.357], [3.129, 7.505, 20.257], [4.761, 7.874, 24.355], [8.264, 2.623, 24.359], [4.761, 3.991, 22.887], [6.513, 5.111, 22.596], [8.262, 3.998, 22.889], [8.278, 6.428, 20.746], [6.708, 2.058, 16.024], [6.66, 3.585, 18.699], [1.264, 7.875, 24.356], [4.763, 9.245, 22.883], [4.81, 8.937, 20.734], [8.228, 10.097, 19.018], [1.264, 5.434, 24.413], [9.298, 3.166, 18.613], [6.507, 2.584, 22.408], [10.133, 5.793, 19.001], [0.725, 4.278, 14.442], [3.11, 8.841, 18.743], [8.008, 3.191, 16.952], [6.441, 8.724, 18.699], [0.734, 4.253, 17.034], [2.055, 1.646, 16.334], [3.548, 8.219, 16.364], [9.276, 7.607, 15.98], [7.46, 7.552, 17.13], [4.846, 3.727, 20.661], [1.313, 1.211, 20.463], [0.61, 0.025, 11.928], [4.228, 2.001, 16.494], [4.943, 5.3, 15.067], [3.11, 0.905, 18.746], [7.82, 0.468, 15.316], [6.644, 6.203, 18.742], [8.774, 3.981, 15.137], [1.438, 6.444, 20.428], [3.43, 6.42, 15.093], [10.204, 5.599, 15.978], [8.305, 5.0, 19.301], [8.382, 5.377, 17.105]]}, "run_times": ["melt and quench of 2 cells with the learned potential PET-MAD, 64 runs (167 atoms): 2,457 to 5,868 s each on 4 vCPUs (AMD EPYC, Intel Xeon).", "r²SCAN relaxation, 128 runs (167 atoms): 83 to 925 s each on 16 vCPUs (AMD EPYC, Intel Xeon).", "HSE06 single point, 4 runs (167 atoms): 431 to 597 s each on 16 vCPUs (AMD EPYC)."]}